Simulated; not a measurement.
{"formula": "SrPuCl4", "space_group": "C2/c", "property": "refractive index and optical absorption", "method": {"name": "r²SCAN+rVV10 by independent particles, moved to HSE06's gap, without excitons, local fields, phonons or spin–orbit coupling", "program": "dft", "known_error": "In our test on PbTe, whose gap spin–orbit coupling nearly closes, this method falsely made it a solar cell of 28% efficiency."}, "notes": ["Spin–orbit coupling, which is left out, splits a partly filled f shell, and may change the gap and this spectrum markedly.", "The onsets share the error of HSE06's gap. We have no test on such magnets, and in our tests on four magnetic dioxides of actinides HSE06 missed the measured gap by 0.3 eV on average.", "Coordinates of k are in the reciprocal axes of the conventional cell.", "The remaining notes are on the crystal's structure and ground state.", "A partly filled 5f shell has several states in r²SCAN, and a calculation can end in one that is up to 0.1 eV per atom above the lowest, with another gap and another ranking of the magnetic orders. In our tests, r²SCAN put plutonium's dihalides, Pu₂Cl₅ and Pu₂Br₅ 50 to 150 meV per atom below mixtures of the metal and the trihalide. That is doubtful, since a study of the phase diagram of Pu and PuCl₃ found no lower chloride (Los Alamos report LADC-5728).", "r²SCAN puts the filled 5f levels of plutonium too high and the empty ones too low, so the real gap may be much wider than r²SCAN's, as it was by 1.5 to 2 eV in our tests of three dioxides.", "The ground state's two gaps alone don't show whether spin–orbit coupling has inverted the bands.", "With spin–orbit coupling a gap in r²SCAN+rVV10 is usually too narrow, unless the bands are inverted, so it needn't be nearer the real one than the gap without.", "r²SCAN+rVV10 can choose the wrong magnetic order, or give one to a crystal that really has none."], "caution": "Some of these results are doubtful; see the notes after them.", "values": {"refractive_index_at_long_wavelengths": 2.01, "electronic_permittivity": 4.02, "refractive_index_at_589_nm": 2.2, "refractive_index_at_589_nm_by_polarisation": {"along b": 1.91, "perpendicular to the bc plane": 1.94, "along c": 2.66}, "birefringence_at_long_wavelengths": 0.372, "birefringence_at_589_nm": 0.751, "abbe_number": null, "onset_of_direct_absorption_at_1_per_μm_eV": 1.67, "onset_above_band_gap_eV": 0.19, "onset_of_direct_absorption_at_10_per_μm_eV": 2.71, "direct_absorption_at_589_nm_per_μm": 0.4, "efficiency_of_an_ideal_solar_cell_0.5_μm_thick_by_direct_absorption_percent": 17.2}, "structure": {"cell": {"a": 9.036, "b": 12.874, "c": 6.633, "beta": 124.11}, "sites": [["Sr", "4e", 0, 0.1367, 0.25], ["Pu", "4e", 0, 0.5038, 0.25], ["Cl", "8f", 0.1175, 0.3219, 0.5782], ["Cl", "8f", 0.1941, 0.0584, 0.7594]], "relaxed_in": "r²SCAN+rVV10", "starting_structure": "a calculated one, made by putting other elements into a structure from the Materials Project or the Crystallography Open Database and relaxing it with the learned potential PET-OMat"}, "ground_state": {"method": "r²SCAN+rVV10", "program": "dft", "energy_above_hull_meV_per_atom": 0, "magnetic_order": "ferromagnetic", "kind_of_order_is_decided_in_this_method": false}, "notes_on_the_results": {"notes": ["Spin–orbit coupling takes much of r²SCAN+rVV10's gap, so this spectrum, which lacks it, may be far from the real one.", "Every transition is moved up by 0.85 eV, which makes the least direct gap 1.48 eV, as in HSE06. That is also its band gap.", "The transition across r²SCAN+rVV10's least direct gap, at the zone-boundary point k = (0.5, 0.5, 0), is forbidden or nearly so: its Kane energy 2|p|²/m is under 0.01 eV. No transition at that point up to 3.0 eV higher has a mean Kane energy of 1 eV.", "Some polarisation reaches 1 per μm at 1.51 eV, and each has done so by 1.70 eV. But they don't all reach it at once until 3.06 eV.", "Up to 8 eV, the mean ε₂, smoothed by 0.1 eV, has peaks of 0.21 at 1.7 eV, 5.1 at 2.8 eV and 0.51 at 6.6 eV.", "Light of 589 nm lies above the direct gap, so the index there is the real part of a complex one, which we haven't tested and which can change fast with the wavelength. The mean index rises by 0.3840 from 656 to 486 nm, for an Abbe number of 3.1, which doesn't count, since the crystal absorbs at or near those wavelengths.", "Sunlight (AM1.5G) offers 29.6 mA/cm² above the band gap of 1.48 eV, of which a film 500 nm thick on a mirror, with no reflection at its front, absorbs 16.0. With only the radiative loss of a perfect absorber with that gap, a film's efficiency would be 17.2%. That is as uncertain as the absorption near the edge.", "The shift exceeds the gap that it corrects, so the strength of the absorption near the edge is uncertain. Where that absorption is strong, the index is uncertain too, even at long wavelengths. In a magnet one shift for all transitions is crude, and those within an ion's own shell, which colour many such crystals, are missing. With Pu, spin–orbit coupling could lower the edge by anything from almost nothing to about 1.2 eV, and no value from this spectrum is corrected for that. If p, d or f levels of Pu form a band edge, spin–orbit coupling mixes them, which can brighten a weak or forbidden transition, though not one that parity forbids, and can shrink the spread between polarisations. r²SCAN+rVV10 misplaces the f levels of Pu, so the transitions from or to them are unreliable.", "The remaining notes are on the crystal's structure and ground state.", "The ground state's moments on plutonium are the spins alone, without the orbital moments that spin–orbit coupling brings. The real moments on plutonium, and their order, may be quite different, or they may vanish.", "The magnetic order is undecided, since the lowest states are too close to rank with confidence."]}, "run_times": {"this_property": ["HSE06 single point with band energies, 2 runs (12 atoms, 24 k-points, bands at 5 k-points, spin-polarised): 6.0 to 11 min each on 16 vCPUs (Intel Xeon).", "PBEsol+U single point, 2 runs (12 atoms, 12 k-points, spin-polarised): 18 to 53 s each on 4 vCPUs (Intel Xeon).", "PBEsol+U search for the lowest filling of the orbitals (12 atoms, 12 k-points, spin-polarised, light settings): 76 s on 4 vCPUs (Intel Xeon).", "r²SCAN+rVV10 single point with independent-particle optics, 2 runs (12 atoms, 120 k-points, spin-polarised): 4.5 min (1 k-point for the optics, 53 empty bands) and 13 min (92 empty bands, k·p interpolation between the k-points) on 16 vCPUs.", "Together these used 9.1 vCPU-hours."]}}